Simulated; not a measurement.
{"formula": "TlMnVS3", "space_group": "Cmcm", "property": "magnetic ground state among collinear orders", "method": {"name": "r²SCAN", "program": "dft", "known_error": "On insulators without a U in our tests, it told rightly whether a magnet has a net moment or is an antiferromagnet in 124 of 135, missed measured ordered moments by 0.4 μB on average, and gave an order to 9 of 22 that really have none. Its competing phases and elements may have used any of our builds. Put on one zero, their energies agreed within 0.13 meV per atom in nine of ten, but about one magnetic run in fifty ended in another state."}, "notes": ["The moments are spins alone, and a site's is that within a sphere whose radius is about 0.4 of its atom's shortest bond.", "The values with spin–orbit coupling rest on a further run, with no atom moved and the spins started along c. All the others leave it out."], "caution": "Some of these results are doubtful; see the notes after them.", "structure": {"cell": {"a": 3.677, "b": 14.389, "c": 9.567}, "sites": [["Tl", "4c", 0, 0.2547, 0.25], ["Mn", "4c", 0, 0.538, 0.25], ["V", "4a", 0, 0, 0], ["S", "4c", 0, 0.9402, 0.25], ["S", "8f", 0, 0.3849, 0.542]], "relaxed_in": "r²SCAN", "starting_structure": "a calculated one from the Alexandria database"}, "values": {"magnetic_order": "antiferromagnetic", "kind_of_order_is_decided_in_this_method": true, "net_moment_μB_per_formula_unit": 0.0, "site_moments_μB": {"Mn": [3.65, -3.65], "V": [1.75, -1.75]}, "with_spin_orbit": {"sizes_of_spin_moments_μB": {"Mn": 3.65, "V": 1.75}}, "without_it_on_the_same_k_points": {"sizes_of_spin_moments_μB": {"Mn": 3.65, "V": 1.75}}, "list_of_orders": [{"order": "spins opposed in all of the Mn–V pairs at 3.08 Å, none of the Mn–Mn pairs at 3.57 Å, none of the V–V pairs at 4.86 Å, none of the Mn–Mn pairs at 5.03 Å and none of the Mn–V pairs at 7.00 Å", "energy_meV_per_magnetic_atom": -4.5}, {"order": "Mn opposed to V (spins opposed in all of the Mn–V pairs at 3.08 Å, none of the Mn–Mn pairs at 3.57 Å, none of the V–V pairs at 4.86 Å, none of the Mn–Mn pairs at 5.03 Å and all of the Mn–V pairs at 7.00 Å)", "energy_meV_per_magnetic_atom": 0}, {"order": "the ground state's order (spins opposed in half of the Mn–V pairs at 3.08 Å, all of the Mn–Mn pairs at 3.57 Å, all of the V–V pairs at 4.86 Å, all of the Mn–Mn pairs at 5.03 Å and half of the Mn–V pairs at 7.00 Å)", "energy_meV_per_magnetic_atom": 19.8}]}, "ground_state": {"method": "r²SCAN", "program": "dft", "energy_above_hull_meV_per_atom": 69}, "notes_on_the_results": {"notes": ["By their coarse meshes of k-points, the list's energies can be several meV off.", "Spins are opposed in half of the Mn–V pairs at 3.07 Å and in all of the Mn–Mn pairs at 3.68 Å. The spins form alternating (112) layers, 2.9 Å apart. The pairs that S bridges at over 140° are V–S–V at 4.78 Å (140°), all opposed.", "This is the lowest state found from 12 collinear starts. The list's distances and energies, per Mn or V atom, are from rougher runs with fewer k-points, on the structure relaxed from parallel spins. With the two compared states relaxed and with the full k-points, this state lies 5.2 meV per Mn or V atom below the state that parallel spins led to. The order that is lowest in the list ends 0.8 meV per Mn or V atom above this one. Some spins of a parallel start turned over by themselves, so there is no relaxed parallel state to compare with. The list leaves out further states, from +29 up. In the list, the states at −4.5 and 0 are metals.", "In its magnetic order, a distortion strains the crystal by up to 0.8% and shifts atoms by up to 0.04 Å, which is averaged out in the structure that is given. Before that averaging, V has 6 S (2 at 2.48, 2 at 2.53 and 2 at 2.54 Å).", "Without a U, the gap in r²SCAN of a compound with moments on an open d shell can be several times too narrow."]}}